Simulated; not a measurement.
{"formula": "Ti4TaFe", "space_group": "C2/m", "property": "magnetic ground state among collinear orders", "method": {"name": "r²SCAN", "program": "dft", "known_error": "On metals of V to Ni other than oxides and halides in our tests, it told rightly whether a magnet has a net moment or is an antiferromagnet in 82 of 96, made strong magnets' net moments 14% too large on average, and gave moments to 13 of 22 that have no magnetic order. Its competing phases and elements may have used any of our builds. Put on one zero, their energies agreed within 0.13 meV per atom in nine of ten, but about one magnetic run in fifty ended in another state."}, "notes": ["The moments are spins alone, and a site's is that within a sphere whose radius is about 0.4 of its atom's shortest bond.", "A label such as Ti1 counts that element's sites, in the structure's order.", "The values with spin–orbit coupling rest on a further run, with no atom moved and the spins started along c. All the others leave it out.", "The polarisation is averaged over about 0.1 eV.", "Moments that are too large can reverse the polarisation's sign, as they do in iron.", "r²SCAN puts the magnetic metals Cr, Fe and Co too low in energy beside many of their compounds, so one that has been made can seem unstable, most of all where that element is among its competing phases.", "In our tests r²SCAN made most magnetic metals' net moments too large, a few by over half. A weak moment can be several times too large, and even a large one may not be real."], "caution": "Some of these results are doubtful; see the notes after them.", "structure": {"cell": {"a": 9.352, "b": 4.471, "c": 5.444, "beta": 123.75}, "sites": [["Ti", "4i", 0.2989, 0, 0.6573], ["Ti", "4i", 0.3504, 0, 0.1901], ["Ta", "2a", 0, 0, 0], ["Fe", "2c", 0, 0, 0.5]], "relaxed_in": "r²SCAN", "starting_structure": "a calculated one from the Alexandria database"}, "values": {"magnetic_order": "ferrimagnetic", "kind_of_order_is_decided_in_this_method": false, "net_moment_μB_per_formula_unit": 0.47, "magnetisation_T": 0.057, "site_moments_μB": {"Ti1": 0.17, "Ti2": 0.21, "Ta": 0.05, "Fe": -0.78}, "spin_polarisation_at_fermi_level_percent": 17, "with_spin_orbit": {"sizes_of_spin_moments_μB": {"Ti": 0.19, "Fe": 0.78}, "net_spin_moment_μB_per_formula_unit": 0.5}, "without_it_on_the_same_k_points": {"sizes_of_spin_moments_μB": {"Ti": 0.19, "Fe": 0.78}, "net_spin_moment_μB_per_formula_unit": 0.51}, "list_of_orders": [{"order": "parallel spins on Fe", "energy_meV_per_magnetic_atom": 0}, {"order": "spins opposed in all of the Fe–Ti2 pairs at 2.68 Å, none of the Ti2–Ti2 pairs at 2.91 Å, all at 4.31 Å, none of the Fe–Fe pairs at 4.47 Å, none at 5.31 Å and all at 5.44 Å", "energy_meV_per_magnetic_atom": 0.8}, {"order": "spins opposed in all of the Fe–Ti2 pairs at 2.68 Å, all of the Ti2–Ti2 pairs at 2.91 Å, none at 4.31 Å, none of the Fe–Fe pairs at 4.47 Å, all at 5.31 Å and none at 5.44 Å", "energy_meV_per_magnetic_atom": 3.4}]}, "ground_state": {"method": "r²SCAN", "program": "dft", "energy_above_hull_meV_per_atom": 70}, "notes_on_the_results": {"notes": ["By their coarse meshes of k-points, the list's energies can be several meV off.", "The magnetic order is undecided, since the lowest states are too close to rank with confidence. One of them has opposed spins and no net moment, and the values are for another. The largest moments, on Fe, are outweighed by an opposed spin that is spread over the other atoms and between them.", "This is the lowest state found from 12 collinear starts. The list's distances and energies, per Fe, are from rougher runs with fewer k-points, on the structure relaxed from parallel spins. With the two compared states relaxed and with the full k-points, the best other state whose large spins aren't parallel lies 0.4 meV per Fe higher. The list leaves out further states, from +6.0 up."]}}